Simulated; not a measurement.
{"formula": "RbCuPuCl5", "space_group": "C2/c", "property": "magnetic ground state among collinear orders", "method": {"name": "r²SCAN+U (U = 1 eV on Pu)", "program": "dft", "known_error": "Our tests don't give its error for the magnetic order of a compound of Np or Pu, and it can choose the wrong order, or give one to a crystal that really has none."}, "notes": ["The moments are spins alone, and a site's is that within a sphere whose radius is about 0.4 of its atom's shortest bond.", "The values with spin–orbit coupling rest on a further run, with no atom moved and the spins started along c. All the others leave it out. A small change in an actinide's spin doesn't show that the coupling matters little.", "r²SCAN binds monovalent Cu in halides too weakly against divalent Cu and the metal, by 0.3 to 0.5 eV for each Cu atom in our tests against measurement. So it makes the real CuCl, CuBr and CuI unstable, and halides with less Cu too stable.", "The moments on plutonium are the spins alone, without the orbital moment, which opposes the spin and is usually as large or larger. The real moments on plutonium, and their order, may be quite different, or they may vanish. With five 5f electrons plutonium's real moment is about 1 μB at most, and with six it is zero, so a larger spin here doesn't mean a larger real moment."], "caution": "Some of these results are doubtful; see the notes after them.", "values": {"magnetic_order": "ferromagnetic", "kind_of_order_is_decided_in_this_method": false, "net_moment_μB_per_formula_unit": 5.0, "magnetisation_T": 0.24, "site_moments_μB": {"Cu": -0.03, "Pu": 4.75}, "with_spin_orbit": {"sizes_of_spin_moments_μB": {"Pu": 4.58}, "net_spin_moment_μB_per_formula_unit": 4.86}, "without_it_on_the_same_k_points": {"sizes_of_spin_moments_μB": {"Pu": 4.75}, "net_spin_moment_μB_per_formula_unit": 5.0}, "list_of_orders": [{"order": "parallel spins", "energy_meV_per_magnetic_atom": 0}, {"order": "spins opposed in none of the Pu–Pu pairs at 5.06 Å and half at 7.43 Å", "energy_meV_per_magnetic_atom": 0.3}, {"order": "spins opposed in none of the Pu–Pu pairs at 5.06 Å and all at 7.43 Å", "energy_meV_per_magnetic_atom": 0.3}, {"order": "spins opposed in half of the Pu–Pu pairs at 5.06 Å and none at 7.43 Å", "energy_meV_per_magnetic_atom": 1.6}, {"order": "spins opposed in all of the Pu–Pu pairs at 5.06 Å and none at 7.43 Å", "energy_meV_per_magnetic_atom": 3.2}]}, "structure": {"cell": {"a": 8.906, "b": 11.903, "c": 10.118, "beta": 112.54}, "sites": [["Rb", "4e", 0, 0.3571, 0.25], ["Cu", "4e", 0, 0.6935, 0.25], ["Pu", "4a", 0, 0, 0], ["Cl", "4e", 0, 0.0885, 0.25], ["Cl", "8f", 0.1119, 0.2058, 0.6155], ["Cl", "8f", 0.19, 0.4218, 0.9235]], "relaxed_in": "r²SCAN+U (U = 1 eV on Pu)", "starting_structure": "a calculated one from the Alexandria database"}, "ground_state": {"method": "r²SCAN+U", "program": "dft", "energy_above_hull_meV_per_atom": 53}, "notes_on_the_results": {"notes": ["By their coarse meshes of k-points, the list's energies can be several meV off.", "The magnetic order is undecided, since the lowest states are too close to rank with confidence. One of them has opposed spins and no net moment, and the values are for another.", "This is the lowest state found from eight collinear starts. The list's distances and energies, per Pu, are from rougher runs with fewer k-points, on the structure relaxed from parallel spins. With the full k-points, and relaxed only where that promised a gain, the best other state lies 0.2 meV per Pu higher. In the rougher runs, an opposed order at +1.7 meV per Pu has a gap in r²SCAN+U that is 0.10 eV wider than parallel spins'. The list leaves out further states, from +1.7 up.", "The electrons with a U may settle in several states, and this is the lowest that a search found in this cell."]}}